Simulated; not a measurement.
{"material": "amorphous Al₀.₈Ti₀.₂O₁.₆ on 4H-SiC", "family": "amorphous insulators on GaN and silicon carbide", "design": {"channel": "4H-SiC", "host": "Al", "guest": "Ti", "share": 0.2, "nitrogen": 0}, "what": "one periodic stack of amorphous Al₀.₈Ti₀.₂O₁.₆ and 4H-SiC(0001), with two interfaces", "formula": "Al32Ti8C120H24O76Si120", "method": "Quenched from the melt with the learned potential PET-MAD, and partly relaxed in r²SCAN with the channel's inner planes held. The barriers use this stack's line-up, HSE06 edges for the channel, and dielectric-dependent PBE0 edges for the vibrating glass. The channel is two mirrored halves, whose backs are capped with hydrogen and face each other across a gap.", "check_against_measurements": {"summary": "Barriers for holes were compared with 18 photoemission values from three groups, mostly of simple oxides on GaN. A change of insulator within one group's values was 0.63 eV off, against 1.03 eV for predicting no change, but among the metal oxides alone it was hardly better than predicting no change. Barriers for electrons failed the same check (1.6 eV off, no better than no change), and oxynitrides, the interface's own dipole and the other properties are unchecked.", "properties": {"barrier for holes": {"bar": "missed, with an error in a change of 0.63 eV, where 0.5 was allowed and predicting no change gives 1.03", "least_change_taken_as_resolved": "0.65 eV"}}, "failed": {"barrier for electrons": "an error in a change of 1.63 eV, against a bar of 0.50 and 1.60 for predicting no change"}}, "known_limit": "Against 12 measured cases on GaN and SiC, ten of this method's conduction edges were within about 0.8 eV, as often high as low. MgO's was about 3 eV too low, and that of an oxide of Al and Ti 1.5 eV too high. So a change in the barrier for electrons between insulators was no better than predicting none.", "caveats": ["By our own rule, a cell is partly crystallised if its cations' strongest Bragg peak is over half a perfect crystal's. Glassy ones have 0.15 to 0.4 of it, and some lie between.", "The hybrid's gaps of these glasses can miss those of real films by about 2 eV either way. Silica's is 9.9 eV against a measured 8.9 (Afanas'ev and Stesmans, 2000), and MgO's barriers on GaN are 2.3 eV for holes and 0.1 for electrons, against a measured 1.2 and 2.8 (Supardan and colleagues, 2019)."], "why_null": "On GaN, this method put the conduction edge about 3 eV too low for MgO, and 1.5 eV too high for an oxide of Al and Ti, so it gives no barrier for electrons for insulators like those.", "against_photoemission": "This very pair wasn't compared. In the check's Al₂O₃ on 4H-SiC, the insulator's conduction edge over the channel's valence edge is 0.82 eV below one group's measured value, and the barrier for holes is 0.71 eV above one group's measured value. This design may miss by another amount.", "quench_ps": 13.8, "partly_crystallised": false, "strongest_bragg_peak_of_the_cations": 0.279, "barriers_ev": {"electrons": null, "holes": 2.442}, "r2scan_gap_at_one_k_point_ev": 1.448, "largest_force_left_ev_angstrom": 0.077, "structure_from_learned_potential": {"lattice_angstrom": [[9.228, 5.328, 0.0], [-9.228, 5.328, 0.0], [0.0, 0.0, 44.936]], "sites_fractional": [["Si", 0.9982, 0.5034, 0.6091], ["Si", 0.1712, 0.8402, 0.61], ["Si", 0.0054, 0.0046, 0.6099], ["Si", 0.1661, 0.3348, 0.6108], ["Si", 0.3322, 0.6719, 0.6091], ["Si", 0.3371, 0.1713, 0.6091], ["Si", 0.4938, 0.5016, 0.6118], ["Si", 0.6641, 0.8325, 0.6103], ["Si", 0.5025, 0.0049, 0.6108], ["Si", 0.668, 0.3374, 0.6102], ["Si", 0.836, 0.6758, 0.6115], ["Si", 0.8368, 0.1689, 0.6112], ["C", 0.1651, 0.6705, 0.5957], ["C", 0.337, 0.0047, 0.5954], ["C", 0.1697, 0.1712, 0.5957], ["C", 0.33, 0.5028, 0.5962], ["C", 0.4999, 0.8374, 0.5959], ["C", 0.5018, 0.3379, 0.5964], ["C", 0.6648, 0.666, 0.5968], ["C", 0.8353, 0.0012, 0.5969], ["C", 0.6698, 0.1702, 0.5969], ["C", 0.8326, 0.5051, 0.5966], ["C", 0.0035, 0.8383, 0.5961], ["C", 0.0009, 0.3362, 0.5963], ["Si", 0.1662, 0.6673, 0.5538], ["Si", 0.334, 0.0007, 0.5538], ["Si", 0.1671, 0.1675, 0.5538], ["Si", 0.3326, 0.5003, 0.5541], ["Si", 0.5, 0.8341, 0.554], ["Si", 0.5005, 0.3344, 0.5542], ["Si", 0.6661, 0.666, 0.5546], ["Si", 0.8337, 0.0001, 0.5544], ["Si", 0.6672, 0.167, 0.5544], ["Si", 0.8328, 0.501, 0.5542], ["Si", 0.0005, 0.8341, 0.5541], ["Si", 0.0003, 0.3336, 0.5541], ["C", 0.1667, 0.5, 0.5399], ["C", 0.3333, 0.8333, 0.5399], ["C", 0.1667, 1.0, 0.5399], ["C", 0.3333, 0.3333, 0.5399], ["C", 0.5, 0.6667, 0.5399], ["C", 0.5, 0.1667, 0.5399], ["C", 0.6667, 0.5, 0.5399], ["C", 0.8333, 0.8333, 0.5399], ["C", 0.6667, 1.0, 0.5399], ["C", 0.8333, 0.3333, 0.5399], ["C", 0.0, 0.6667, 0.5399], ["C", 0.0, 0.1667, 0.5399], ["Si", 0.1667, 0.5, 0.4978], ["Si", 0.3333, 0.8333, 0.4978], ["Si", 0.1667, 1.0, 0.4978], ["Si", 0.3333, 0.3333, 0.4978], ["Si", 0.5, 0.6667, 0.4978], ["Si", 0.5, 0.1667, 0.4978], ["Si", 0.6667, 0.5, 0.4978], ["Si", 0.8333, 0.8333, 0.4978], ["Si", 0.6667, 1.0, 0.4978], ["Si", 0.8333, 0.3333, 0.4978], ["Si", 0.0, 0.6667, 0.4978], ["Si", 0.0, 0.1667, 0.4978], ["C", 0.1667, 0.6667, 0.4838], ["C", 0.3333, 0.0, 0.4838], ["C", 0.1667, 0.1667, 0.4838], ["C", 0.3333, 0.5, 0.4838], ["C", 0.5, 0.8333, 0.4838], ["C", 0.5, 0.3333, 0.4838], ["C", 0.6667, 0.6667, 0.4838], ["C", 0.8333, 0.0, 0.4838], ["C", 0.6667, 0.1667, 0.4838], ["C", 0.8333, 0.5, 0.4838], ["C", 0.0, 0.8333, 0.4838], ["C", 0.0, 0.3333, 0.4838], ["Si", 0.1667, 0.6667, 0.4417], ["Si", 0.3333, 0.0, 0.4417], ["Si", 0.1667, 0.1667, 0.4417], ["Si", 0.3333, 0.5, 0.4417], ["Si", 0.5, 0.8333, 0.4417], ["Si", 0.5, 0.3333, 0.4417], ["Si", 0.6667, 0.6667, 0.4417], ["Si", 0.8333, 0.0, 0.4417], ["Si", 0.6667, 0.1667, 0.4417], ["Si", 0.8333, 0.5, 0.4417], ["Si", 0.0, 0.8333, 0.4417], ["Si", 0.0, 0.3333, 0.4417], ["C", 1.0, 0.5, 0.4279], ["C", 0.1667, 0.8333, 0.4279], ["C", 0.0, 0.0, 0.4279], ["C", 0.1667, 0.3333, 0.4279], ["C", 0.3333, 0.6667, 0.4279], ["C", 0.3333, 0.1667, 0.4279], ["C", 0.5, 0.5, 0.4279], ["C", 0.6667, 0.8333, 0.4279], ["C", 0.5, 1.0, 0.4279], ["C", 0.6667, 0.3333, 0.4279], ["C", 0.8333, 0.6667, 0.4279], ["C", 0.8333, 0.1667, 0.4279], ["Si", 1.0, 0.5, 0.3857], ["Si", 0.1667, 0.8333, 0.3857], ["Si", 0.0, 0.0, 0.3857], ["Si", 0.1667, 0.3333, 0.3857], ["Si", 0.3333, 0.6667, 0.3857], ["Si", 0.3333, 0.1667, 0.3857], ["Si", 0.5, 0.5, 0.3857], ["Si", 0.6667, 0.8333, 0.3857], ["Si", 0.5, 1.0, 0.3857], ["Si", 0.6667, 0.3333, 0.3857], ["Si", 0.8333, 0.6667, 0.3857], ["Si", 0.8333, 0.1667, 0.3857], ["C", 0.1667, 0.6667, 0.3717], ["C", 0.3333, 0.0, 0.3717], ["C", 0.1667, 0.1667, 0.3717], ["C", 0.3333, 0.5, 0.3717], ["C", 0.5, 0.8333, 0.3717], ["C", 0.5, 0.3333, 0.3717], ["C", 0.6667, 0.6667, 0.3717], ["C", 0.8333, 0.0, 0.3717], ["C", 0.6667, 0.1667, 0.3717], ["C", 0.8333, 0.5, 0.3717], ["C", 0.0, 0.8333, 0.3717], ["C", 0.0, 0.3333, 0.3717], ["H", 0.1667, 0.6667, 0.3479], ["H", 0.3333, 0.0, 0.3479], ["H", 0.1667, 0.1667, 0.3479], ["H", 0.3333, 0.5, 0.3479], ["H", 0.5, 0.8333, 0.3479], ["H", 0.5, 0.3333, 0.3479], ["H", 0.6667, 0.6667, 0.3479], ["H", 0.8333, 0.0, 0.3479], ["H", 0.6667, 0.1667, 0.3479], ["H", 0.8333, 0.5, 0.3479], ["H", 0.0, 0.8333, 0.3479], ["H", 0.0, 0.3333, 0.3479], ["Si", 0.0039, 0.5077, 0.9987], ["Si", 0.1696, 0.8383, 0.9999], ["Si", 0.9989, 0.0034, 0.0003], ["Si", 0.1658, 0.331, 0.0003], ["Si", 0.3352, 0.6691, 0.9995], ["Si", 0.3298, 0.1672, 0.0029], ["Si", 0.4969, 0.4978, 0.0003], ["Si", 0.6672, 0.8362, 0.0], ["Si", 0.4982, 0.0085, 0.9987], ["Si", 0.6688, 0.3393, 0.0015], ["Si", 0.8308, 0.6675, 0.9995], ["Si", 0.8312, 0.1662, 0.0006], ["C", 0.1699, 0.671, 0.0138], ["C", 0.3333, 0.002, 0.0146], ["C", 0.1645, 0.1668, 0.0157], ["C", 0.3332, 0.5019, 0.0135], ["C", 0.4996, 0.8391, 0.0123], ["C", 0.5003, 0.3349, 0.0148], ["C", 0.6633, 0.6664, 0.0137], ["C", 0.8323, 0.0022, 0.015], ["C", 0.6662, 0.1701, 0.0137], ["C", 0.8358, 0.5034, 0.014], ["C", 0.0, 0.8345, 0.0127], ["C", 0.999, 0.3358, 0.0124], ["Si", 0.1672, 0.6674, 0.0559], ["Si", 0.3333, 0.9997, 0.0565], ["Si", 0.1657, 0.1664, 0.0568], ["Si", 0.3336, 0.5007, 0.0559], ["Si", 0.4997, 0.8346, 0.0554], ["Si", 0.5004, 0.3341, 0.0566], ["Si", 0.6659, 0.6665, 0.0559], ["Si", 0.8334, 0.0005, 0.0564], ["Si", 0.6664, 0.1669, 0.0562], ["Si", 0.8341, 0.5007, 0.056], ["Si", 1.0, 0.8334, 0.0555], ["Si", 0.9997, 0.3338, 0.0555], ["C", 0.1667, 0.5, 0.0699], ["C", 0.3333, 0.8333, 0.0699], ["C", 0.1667, 1.0, 0.0699], ["C", 0.3333, 0.3333, 0.0699], ["C", 0.5, 0.6667, 0.0699], ["C", 0.5, 0.1667, 0.0699], ["C", 0.6667, 0.5, 0.0699], ["C", 0.8333, 0.8333, 0.0699], ["C", 0.6667, 1.0, 0.0699], ["C", 0.8333, 0.3333, 0.0699], ["C", 0.0, 0.6667, 0.0699], ["C", 0.0, 0.1667, 0.0699], ["Si", 0.1667, 0.5, 0.1121], ["Si", 0.3333, 0.8333, 0.1121], ["Si", 0.1667, 1.0, 0.1121], ["Si", 0.3333, 0.3333, 0.1121], ["Si", 0.5, 0.6667, 0.1121], ["Si", 0.5, 0.1667, 0.1121], ["Si", 0.6667, 0.5, 0.1121], ["Si", 0.8333, 0.8333, 0.1121], ["Si", 0.6667, 1.0, 0.1121], ["Si", 0.8333, 0.3333, 0.1121], ["Si", 0.0, 0.6667, 0.1121], ["Si", 0.0, 0.1667, 0.1121], ["C", 0.1667, 0.6667, 0.1261], ["C", 0.3333, 0.0, 0.1261], ["C", 0.1667, 0.1667, 0.1261], ["C", 0.3333, 0.5, 0.1261], ["C", 0.5, 0.8333, 0.1261], ["C", 0.5, 0.3333, 0.1261], ["C", 0.6667, 0.6667, 0.1261], ["C", 0.8333, 0.0, 0.1261], ["C", 0.6667, 0.1667, 0.1261], ["C", 0.8333, 0.5, 0.1261], ["C", 0.0, 0.8333, 0.1261], ["C", 0.0, 0.3333, 0.1261], ["Si", 0.1667, 0.6667, 0.1681], ["Si", 0.3333, 0.0, 0.1681], ["Si", 0.1667, 0.1667, 0.1681], ["Si", 0.3333, 0.5, 0.1681], ["Si", 0.5, 0.8333, 0.1681], ["Si", 0.5, 0.3333, 0.1681], ["Si", 0.6667, 0.6667, 0.1681], ["Si", 0.8333, 0.0, 0.1681], ["Si", 0.6667, 0.1667, 0.1681], ["Si", 0.8333, 0.5, 0.1681], ["Si", 0.0, 0.8333, 0.1681], ["Si", 0.0, 0.3333, 0.1681], ["C", 1.0, 0.5, 0.182], ["C", 0.1667, 0.8333, 0.182], ["C", 0.0, 0.0, 0.182], ["C", 0.1667, 0.3333, 0.182], ["C", 0.3333, 0.6667, 0.182], ["C", 0.3333, 0.1667, 0.182], ["C", 0.5, 0.5, 0.182], ["C", 0.6667, 0.8333, 0.182], ["C", 0.5, 1.0, 0.182], ["C", 0.6667, 0.3333, 0.182], ["C", 0.8333, 0.6667, 0.182], ["C", 0.8333, 0.1667, 0.182], ["Si", 1.0, 0.5, 0.2241], ["Si", 0.1667, 0.8333, 0.2241], ["Si", 0.0, 0.0, 0.2241], ["Si", 0.1667, 0.3333, 0.2241], ["Si", 0.3333, 0.6667, 0.2241], ["Si", 0.3333, 0.1667, 0.2241], ["Si", 0.5, 0.5, 0.2241], ["Si", 0.6667, 0.8333, 0.2241], ["Si", 0.5, 1.0, 0.2241], ["Si", 0.6667, 0.3333, 0.2241], ["Si", 0.8333, 0.6667, 0.2241], ["Si", 0.8333, 0.1667, 0.2241], ["C", 0.1667, 0.6667, 0.2382], ["C", 0.3333, 0.0, 0.2382], ["C", 0.1667, 0.1667, 0.2382], ["C", 0.3333, 0.5, 0.2382], ["C", 0.5, 0.8333, 0.2382], ["C", 0.5, 0.3333, 0.2382], ["C", 0.6667, 0.6667, 0.2382], ["C", 0.8333, 0.0, 0.2382], ["C", 0.6667, 0.1667, 0.2382], ["C", 0.8333, 0.5, 0.2382], ["C", 0.0, 0.8333, 0.2382], ["C", 0.0, 0.3333, 0.2382], ["H", 0.1667, 0.6667, 0.262], ["H", 0.3333, 0.0, 0.262], ["H", 0.1667, 0.1667, 0.262], ["H", 0.3333, 0.5, 0.262], ["H", 0.5, 0.8333, 0.262], ["H", 0.5, 0.3333, 0.262], ["H", 0.6667, 0.6667, 0.262], ["H", 0.8333, 0.0, 0.262], ["H", 0.6667, 0.1667, 0.262], ["H", 0.8333, 0.5, 0.262], ["H", 0.0, 0.8333, 0.262], ["H", 0.0, 0.3333, 0.262], ["O", 0.3206, 0.9483, 0.8079], ["Al", 0.1876, 0.0072, 0.6674], ["Al", 0.653, 0.3183, 0.8235], ["Ti", 0.3666, 0.7146, 0.7286], ["Al", 0.8748, 0.7305, 0.6852], ["O", 0.4984, 0.0112, 0.6474], ["O", 0.0139, 0.0427, 0.7478], ["O", 0.0239, 0.5371, 0.9629], ["O", 0.5913, 0.1603, 0.7571], ["O", 0.1808, 0.5718, 0.7453], ["O", 0.1604, 0.3216, 0.6482], ["Al", 0.371, 0.873, 0.673], ["O", 0.9771, 0.4558, 0.8963], ["O", 0.7642, 0.9687, 0.8537], ["Ti", 0.1115, 0.3987, 0.8887], ["Al", 0.3887, 0.5076, 0.8416], ["Al", 0.7225, 0.3037, 0.7349], ["O", 0.5947, 0.9709, 0.8031], ["O", 0.6881, 0.6834, 0.7002], ["Ti", 0.2808, 0.5222, 0.7796], ["O", 0.3463, 0.4403, 0.8058], ["O", 0.678, 0.8471, 0.9643], ["O", 0.3537, 0.0287, 0.6902], ["O", 0.3143, 0.9424, 0.9084], ["O", 0.7841, 0.3876, 0.7973], ["Al", 0.5852, 0.9946, 0.7634], ["O", 0.2558, 0.4692, 0.6961], ["O", 0.1776, 0.3208, 0.9651], ["O", 0.6938, 0.2249, 0.9093], ["O", 0.0827, 0.4845, 0.8038], ["O", 0.3169, 0.6828, 0.6455], ["Ti", 0.2903, 0.0936, 0.8165], ["O", 0.4128, 0.861, 0.7522], ["Al", 0.6334, 0.4956, 0.708], ["O", 0.2401, 0.6704, 0.9105], ["O", 0.4597, 0.8609, 0.8594], ["O", 0.1276, 0.098, 0.8063], ["O", 0.8997, 0.1773, 0.8002], ["O", 0.5378, 0.7538, 0.9068], ["O", 0.2854, 0.4464, 0.9164], ["Al", 0.5111, 0.203, 0.6746], ["O", 0.4909, 0.4714, 0.9625], ["Ti", 0.1716, 0.0514, 0.7251], ["Al", 0.2814, 0.2128, 0.8799], ["Al", 0.3814, 0.6378, 0.924], ["O", 0.625, 0.4038, 0.7427], ["O", 0.314, 0.1446, 0.7518], ["O", 0.8053, 0.1471, 0.9631], ["Al", 0.8737, 0.0429, 0.7251], ["O", 0.8311, 0.9585, 0.6901], ["O", 0.809, 0.6474, 0.9639], ["Ti", 0.1694, 0.5539, 0.6733], ["Al", 0.6656, 0.5049, 0.9458], ["O", 0.1338, 0.326, 0.7632], ["O", 0.4797, 0.3489, 0.6912], ["Al", 0.4207, 0.8697, 0.82], ["O", 0.6961, 0.4254, 0.8568], ["O", 0.9905, 0.5014, 0.6459], ["O", 0.5011, 0.0476, 0.9615], ["O", 0.925, 0.2536, 0.8681], ["Al", 0.6504, 0.8155, 0.6832], ["Ti", 0.0709, 0.3906, 0.7272], ["Al", 0.1751, 0.6055, 0.8318], ["Al", 0.0438, 0.1549, 0.7816], ["O", 0.8944, 0.3423, 0.7486], ["O", 0.4293, 0.6151, 0.7532], ["O", 0.4985, 0.8259, 0.6955], ["O", 0.19, 0.8618, 0.6464], ["O", 0.6497, 0.8213, 0.6454], ["O", 0.4591, 0.486, 0.647], ["O", 0.672, 0.344, 0.9635], ["Al", 0.2955, 0.817, 0.8821], ["O", 0.6468, 0.5135, 0.9093], ["O", 0.0504, 0.8809, 0.6981], ["O", 0.3396, 0.1718, 0.6462], ["O", 0.67, 0.3335, 0.6472], ["O", 0.9948, 0.4462, 0.6957], ["O", 0.7319, 0.002, 0.747], ["Al", 0.4934, 0.2517, 0.7643], ["O", 0.4839, 0.2568, 0.8044], ["O", 0.1101, 0.204, 0.8829], ["O", 0.3313, 0.2044, 0.9167], ["O", 0.6858, 0.2592, 0.6969], ["Al", 0.3128, 0.3239, 0.9424], ["O", 0.1697, 0.732, 0.8538], ["Al", 0.8316, 0.4078, 0.6738], ["O", 0.5679, 0.6448, 0.8547], ["Al", 0.9656, 0.1283, 0.6691], ["O", 0.0312, 0.0226, 0.647], ["O", 0.2872, 0.0907, 0.8557], ["O", 0.9857, 0.0093, 0.9647], ["Al", 0.7488, 0.0814, 0.8253], ["O", 0.2323, 0.7184, 0.6949], ["Al", 0.8301, 0.9881, 0.947], ["Al", 0.3259, 0.356, 0.6726], ["O", 0.8552, 0.1726, 0.6473], ["O", 0.3413, 0.6835, 0.8112], ["Al", 0.9203, 0.3548, 0.7882], ["O", 0.1947, 0.8492, 0.9627], ["O", 0.41, 0.3824, 0.8646], ["O", 0.693, 0.1956, 0.8433], ["O", 0.8522, 0.7002, 0.647], ["Al", 0.5966, 0.8162, 0.8711], ["Al", 0.5971, 0.5031, 0.8732], ["Al", 0.6733, 0.1874, 0.9467], ["O", 0.2272, 0.5027, 0.8573], ["Al", 0.1729, 0.6842, 0.9457], ["O", 0.8392, 0.0032, 0.9101], ["Al", 0.9156, 0.0881, 0.878], ["Al", 0.325, 0.0452, 0.9381], ["O", 0.8135, 0.5433, 0.6953], ["Ti", 0.7966, 0.3267, 0.8783], ["O", 0.1979, 0.1648, 0.693], ["O", 0.3224, 0.1647, 0.9669], ["O", 0.3286, 0.6693, 0.9621], ["O", 0.9855, 0.2084, 0.706]]}, "structure_after_r2scan": {"lattice_angstrom": [[9.228, 5.328, 0.0], [-9.228, 5.328, 0.0], [0.0, 0.0, 44.936]], "sites_fractional": [["Si", 0.9971, 0.4983, 0.6089], ["Si", 0.1688, 0.8342, 0.6092], ["Si", 0.0032, 0.0011, 0.6097], ["Si", 0.1683, 0.3349, 0.6099], ["Si", 0.3315, 0.6679, 0.6087], ["Si", 0.3339, 0.1661, 0.6088], ["Si", 0.4949, 0.4973, 0.6117], ["Si", 0.6629, 0.8279, 0.6101], ["Si", 0.5007, 0.0006, 0.6107], ["Si", 0.667, 0.3315, 0.6101], ["Si", 0.8347, 0.6701, 0.6111], ["Si", 0.8358, 0.1645, 0.6108], ["C", 0.1638, 0.6658, 0.5955], ["C", 0.3353, 0.0007, 0.5954], ["C", 0.1679, 0.1681, 0.5957], ["C", 0.3326, 0.5014, 0.5957], ["C", 0.4992, 0.8343, 0.5961], ["C", 0.5007, 0.333, 0.5966], ["C", 0.6646, 0.6627, 0.5967], ["C", 0.8335, 0.9972, 0.5968], ["C", 0.6687, 0.1654, 0.5967], ["C", 0.8316, 0.5006, 0.5966], ["C", 0.002, 0.8348, 0.5961], ["C", 0.0001, 0.3322, 0.596], ["Si", 0.1658, 0.6664, 0.5537], ["Si", 0.3339, 0.0002, 0.5537], ["Si", 0.1668, 0.167, 0.5538], ["Si", 0.3333, 0.5004, 0.554], ["Si", 0.4998, 0.8337, 0.554], ["Si", 0.5004, 0.3336, 0.5542], ["Si", 0.6659, 0.6652, 0.5545], ["Si", 0.8334, 0.9994, 0.5543], ["Si", 0.6669, 0.166, 0.5543], ["Si", 0.8326, 0.5001, 0.5542], ["Si", 0.0002, 0.8336, 0.554], ["Si", 0.0001, 0.3329, 0.554], ["C", 0.1667, 0.5, 0.5399], ["C", 0.3333, 0.8333, 0.5399], ["C", 0.1667, 1.0, 0.5399], ["C", 0.3333, 0.3333, 0.5399], ["C", 0.5, 0.6667, 0.5399], ["C", 0.5, 0.1667, 0.5399], ["C", 0.6667, 0.5, 0.5399], ["C", 0.8333, 0.8333, 0.5399], ["C", 0.6667, 1.0, 0.5399], ["C", 0.8333, 0.3333, 0.5399], ["C", 0.0, 0.6667, 0.5399], ["C", 0.0, 0.1667, 0.5399], ["Si", 0.1667, 0.5, 0.4978], ["Si", 0.3333, 0.8333, 0.4978], ["Si", 0.1667, 1.0, 0.4978], ["Si", 0.3333, 0.3333, 0.4978], ["Si", 0.5, 0.6667, 0.4978], ["Si", 0.5, 0.1667, 0.4978], ["Si", 0.6667, 0.5, 0.4978], ["Si", 0.8333, 0.8333, 0.4978], ["Si", 0.6667, 1.0, 0.4978], ["Si", 0.8333, 0.3333, 0.4978], ["Si", 0.0, 0.6667, 0.4978], ["Si", 0.0, 0.1667, 0.4978], ["C", 0.1667, 0.6667, 0.4838], ["C", 0.3333, 0.0, 0.4838], ["C", 0.1667, 0.1667, 0.4838], ["C", 0.3333, 0.5, 0.4838], ["C", 0.5, 0.8333, 0.4838], ["C", 0.5, 0.3333, 0.4838], ["C", 0.6667, 0.6667, 0.4838], ["C", 0.8333, 0.0, 0.4838], ["C", 0.6667, 0.1667, 0.4838], ["C", 0.8333, 0.5, 0.4838], ["C", 0.0, 0.8333, 0.4838], ["C", 0.0, 0.3333, 0.4838], ["Si", 0.1667, 0.6667, 0.4417], ["Si", 0.3333, 0.0, 0.4417], ["Si", 0.1667, 0.1667, 0.4417], ["Si", 0.3333, 0.5, 0.4417], ["Si", 0.5, 0.8333, 0.4417], ["Si", 0.5, 0.3333, 0.4417], ["Si", 0.6667, 0.6667, 0.4417], ["Si", 0.8333, 0.0, 0.4417], ["Si", 0.6667, 0.1667, 0.4417], ["Si", 0.8333, 0.5, 0.4417], ["Si", 0.0, 0.8333, 0.4417], ["Si", 0.0, 0.3333, 0.4417], ["C", 1.0, 0.5, 0.4279], ["C", 0.1667, 0.8333, 0.4279], ["C", 0.0, 0.0, 0.4279], ["C", 0.1667, 0.3333, 0.4279], ["C", 0.3333, 0.6667, 0.4279], ["C", 0.3333, 0.1667, 0.4279], ["C", 0.5, 0.5, 0.4279], ["C", 0.6667, 0.8333, 0.4279], ["C", 0.5, 1.0, 0.4279], ["C", 0.6667, 0.3333, 0.4279], ["C", 0.8333, 0.6667, 0.4279], ["C", 0.8333, 0.1667, 0.4279], ["Si", 1.0, 0.5, 0.3857], ["Si", 0.1667, 0.8333, 0.3857], ["Si", 0.0, 0.0, 0.3857], ["Si", 0.1667, 0.3333, 0.3857], ["Si", 0.3333, 0.6667, 0.3857], ["Si", 0.3333, 0.1667, 0.3857], ["Si", 0.5, 0.5, 0.3857], ["Si", 0.6667, 0.8333, 0.3857], ["Si", 0.5, 1.0, 0.3857], ["Si", 0.6667, 0.3333, 0.3857], ["Si", 0.8333, 0.6667, 0.3857], ["Si", 0.8333, 0.1667, 0.3857], ["C", 0.1667, 0.6667, 0.3717], ["C", 0.3333, 0.0, 0.3717], ["C", 0.1667, 0.1667, 0.3717], ["C", 0.3333, 0.5, 0.3717], ["C", 0.5, 0.8333, 0.3717], ["C", 0.5, 0.3333, 0.3717], ["C", 0.6667, 0.6667, 0.3717], ["C", 0.8333, 0.0, 0.3717], ["C", 0.6667, 0.1667, 0.3717], ["C", 0.8333, 0.5, 0.3717], ["C", 0.0, 0.8333, 0.3717], ["C", 0.0, 0.3333, 0.3717], ["H", 0.1667, 0.6667, 0.3479], ["H", 0.3333, 0.0, 0.3479], ["H", 0.1667, 0.1667, 0.3479], ["H", 0.3333, 0.5, 0.3479], ["H", 0.5, 0.8333, 0.3479], ["H", 0.5, 0.3333, 0.3479], ["H", 0.6667, 0.6667, 0.3479], ["H", 0.8333, 0.0, 0.3479], ["H", 0.6667, 0.1667, 0.3479], ["H", 0.8333, 0.5, 0.3479], ["H", 0.0, 0.8333, 0.3479], ["H", 0.0, 0.3333, 0.3479], ["Si", 0.007, 0.5097, 0.9969], ["Si", 0.1683, 0.835, 0.001], ["Si", 0.9985, 0.0005, 0.0002], ["Si", 0.1662, 0.3279, 0.9995], ["Si", 0.3345, 0.6661, 0.9987], ["Si", 0.3296, 0.1638, 0.0031], ["Si", 0.4965, 0.4945, 0.9996], ["Si", 0.666, 0.833, 0.9999], ["Si", 0.4965, 0.0035, 0.9992], ["Si", 0.6689, 0.3361, 0.0012], ["Si", 0.8293, 0.6642, 0.9989], ["Si", 0.8316, 0.1641, 0.0003], ["C", 0.1706, 0.669, 0.0138], ["C", 0.3332, 0.9997, 0.0152], ["C", 0.1642, 0.1642, 0.0156], ["C", 0.3328, 0.4993, 0.0129], ["C", 0.4986, 0.8355, 0.0123], ["C", 0.5004, 0.3323, 0.0145], ["C", 0.6626, 0.6639, 0.0135], ["C", 0.832, 0.0001, 0.0149], ["C", 0.6658, 0.1671, 0.0134], ["C", 0.8365, 0.5013, 0.0133], ["C", 0.9983, 0.8316, 0.0128], ["C", 0.9998, 0.3351, 0.0113], ["Si", 0.1673, 0.6667, 0.0558], ["Si", 0.3334, 0.9994, 0.0567], ["Si", 0.1656, 0.1659, 0.0567], ["Si", 0.3336, 0.5003, 0.0556], ["Si", 0.4993, 0.8338, 0.0554], ["Si", 0.5004, 0.3338, 0.0564], ["Si", 0.6656, 0.6658, 0.0557], ["Si", 0.8333, 0.0002, 0.0562], ["Si", 0.6664, 0.1664, 0.056], ["Si", 0.8346, 0.5004, 0.0556], ["Si", 0.9993, 0.8327, 0.0555], ["Si", 0.9999, 0.3339, 0.055], ["C", 0.1667, 0.5, 0.0699], ["C", 0.3333, 0.8333, 0.0699], ["C", 0.1667, 1.0, 0.0699], ["C", 0.3333, 0.3333, 0.0699], ["C", 0.5, 0.6667, 0.0699], ["C", 0.5, 0.1667, 0.0699], ["C", 0.6667, 0.5, 0.0699], ["C", 0.8333, 0.8333, 0.0699], ["C", 0.6667, 1.0, 0.0699], ["C", 0.8333, 0.3333, 0.0699], ["C", 0.0, 0.6667, 0.0699], ["C", 0.0, 0.1667, 0.0699], ["Si", 0.1667, 0.5, 0.1121], ["Si", 0.3333, 0.8333, 0.1121], ["Si", 0.1667, 1.0, 0.1121], ["Si", 0.3333, 0.3333, 0.1121], ["Si", 0.5, 0.6667, 0.1121], ["Si", 0.5, 0.1667, 0.1121], ["Si", 0.6667, 0.5, 0.1121], ["Si", 0.8333, 0.8333, 0.1121], ["Si", 0.6667, 1.0, 0.1121], ["Si", 0.8333, 0.3333, 0.1121], ["Si", 0.0, 0.6667, 0.1121], ["Si", 0.0, 0.1667, 0.1121], ["C", 0.1667, 0.6667, 0.1261], ["C", 0.3333, 0.0, 0.1261], ["C", 0.1667, 0.1667, 0.1261], ["C", 0.3333, 0.5, 0.1261], ["C", 0.5, 0.8333, 0.1261], ["C", 0.5, 0.3333, 0.1261], ["C", 0.6667, 0.6667, 0.1261], ["C", 0.8333, 0.0, 0.1261], ["C", 0.6667, 0.1667, 0.1261], ["C", 0.8333, 0.5, 0.1261], ["C", 0.0, 0.8333, 0.1261], ["C", 0.0, 0.3333, 0.1261], ["Si", 0.1667, 0.6667, 0.1681], ["Si", 0.3333, 0.0, 0.1681], ["Si", 0.1667, 0.1667, 0.1681], ["Si", 0.3333, 0.5, 0.1681], ["Si", 0.5, 0.8333, 0.1681], ["Si", 0.5, 0.3333, 0.1681], ["Si", 0.6667, 0.6667, 0.1681], ["Si", 0.8333, 0.0, 0.1681], ["Si", 0.6667, 0.1667, 0.1681], ["Si", 0.8333, 0.5, 0.1681], ["Si", 0.0, 0.8333, 0.1681], ["Si", 0.0, 0.3333, 0.1681], ["C", 1.0, 0.5, 0.182], ["C", 0.1667, 0.8333, 0.182], ["C", 0.0, 0.0, 0.182], ["C", 0.1667, 0.3333, 0.182], ["C", 0.3333, 0.6667, 0.182], ["C", 0.3333, 0.1667, 0.182], ["C", 0.5, 0.5, 0.182], ["C", 0.6667, 0.8333, 0.182], ["C", 0.5, 1.0, 0.182], ["C", 0.6667, 0.3333, 0.182], ["C", 0.8333, 0.6667, 0.182], ["C", 0.8333, 0.1667, 0.182], ["Si", 1.0, 0.5, 0.2241], ["Si", 0.1667, 0.8333, 0.2241], ["Si", 0.0, 0.0, 0.2241], ["Si", 0.1667, 0.3333, 0.2241], ["Si", 0.3333, 0.6667, 0.2241], ["Si", 0.3333, 0.1667, 0.2241], ["Si", 0.5, 0.5, 0.2241], ["Si", 0.6667, 0.8333, 0.2241], ["Si", 0.5, 1.0, 0.2241], ["Si", 0.6667, 0.3333, 0.2241], ["Si", 0.8333, 0.6667, 0.2241], ["Si", 0.8333, 0.1667, 0.2241], ["C", 0.1667, 0.6667, 0.2382], ["C", 0.3333, 0.0, 0.2382], ["C", 0.1667, 0.1667, 0.2382], ["C", 0.3333, 0.5, 0.2382], ["C", 0.5, 0.8333, 0.2382], ["C", 0.5, 0.3333, 0.2382], ["C", 0.6667, 0.6667, 0.2382], ["C", 0.8333, 0.0, 0.2382], ["C", 0.6667, 0.1667, 0.2382], ["C", 0.8333, 0.5, 0.2382], ["C", 0.0, 0.8333, 0.2382], ["C", 0.0, 0.3333, 0.2382], ["H", 0.1667, 0.6667, 0.262], ["H", 0.3333, 0.0, 0.262], ["H", 0.1667, 0.1667, 0.262], ["H", 0.3333, 0.5, 0.262], ["H", 0.5, 0.8333, 0.262], ["H", 0.5, 0.3333, 0.262], ["H", 0.6667, 0.6667, 0.262], ["H", 0.8333, 0.0, 0.262], ["H", 0.6667, 0.1667, 0.262], ["H", 0.8333, 0.5, 0.262], ["H", 0.0, 0.8333, 0.262], ["H", 0.0, 0.3333, 0.262], ["O", 0.3156, 0.9129, 0.8077], ["Al", 0.1792, 0.9903, 0.6671], ["Al", 0.6504, 0.2824, 0.8232], ["Ti", 0.3538, 0.6795, 0.7275], ["Al", 0.8701, 0.7024, 0.6848], ["O", 0.4917, 0.0028, 0.6479], ["O", 0.0111, 0.0079, 0.7481], ["O", 0.0352, 0.5484, 0.9615], ["O", 0.5848, 0.1233, 0.7562], ["O", 0.1706, 0.5362, 0.7451], ["O", 0.1756, 0.3384, 0.647], ["Al", 0.3555, 0.8426, 0.6716], ["O", 0.9687, 0.4226, 0.895], ["O", 0.7586, 0.9331, 0.8537], ["Ti", 0.108, 0.3679, 0.8887], ["Al", 0.3827, 0.47, 0.8411], ["Al", 0.7184, 0.2656, 0.7342], ["O", 0.5876, 0.9346, 0.8031], ["O", 0.6799, 0.6481, 0.6992], ["Ti", 0.2756, 0.4877, 0.7789], ["O", 0.344, 0.407, 0.8051], ["O", 0.675, 0.8422, 0.9643], ["O", 0.3424, 0.0018, 0.69], ["O", 0.2785, 0.8671, 0.9146], ["O", 0.7795, 0.3473, 0.7967], ["Al", 0.5766, 0.9566, 0.7632], ["O", 0.2536, 0.4421, 0.6972], ["O", 0.1804, 0.3128, 0.9645], ["O", 0.6821, 0.1963, 0.9089], ["O", 0.078, 0.4478, 0.8027], ["O", 0.3154, 0.6757, 0.6452], ["Ti", 0.2899, 0.0594, 0.8174], ["O", 0.4037, 0.8257, 0.7516], ["Al", 0.633, 0.4633, 0.7074], ["O", 0.2308, 0.6188, 0.9088], ["O", 0.452, 0.825, 0.86], ["O", 0.1305, 0.0672, 0.8065], ["O", 0.8967, 0.1401, 0.7998], ["O", 0.5305, 0.7173, 0.9071], ["O", 0.2856, 0.4096, 0.915], ["Al", 0.5097, 0.1716, 0.6739], ["O", 0.4899, 0.4642, 0.9618], ["Ti", 0.1747, 0.0255, 0.7242], ["Al", 0.2745, 0.176, 0.8796], ["Al", 0.3753, 0.6001, 0.9251], ["O", 0.6245, 0.3692, 0.7419], ["O", 0.3134, 0.1185, 0.7515], ["O", 0.8035, 0.1412, 0.9627], ["Al", 0.8676, 0.0035, 0.7263], ["O", 0.8121, 0.9207, 0.6911], ["O", 0.8049, 0.6418, 0.9633], ["Ti", 0.1659, 0.519, 0.6717], ["Al", 0.6641, 0.4962, 0.9455], ["O", 0.1302, 0.2906, 0.7624], ["O", 0.481, 0.3215, 0.6896], ["Al", 0.4143, 0.8337, 0.8204], ["O", 0.6919, 0.3915, 0.8561], ["O", 0.9895, 0.4878, 0.6457], ["O", 0.4955, 0.0366, 0.9613], ["O", 0.9225, 0.2234, 0.8674], ["Al", 0.6353, 0.7761, 0.6825], ["Ti", 0.0706, 0.3565, 0.726], ["Al", 0.1681, 0.5674, 0.831], ["Al", 0.0441, 0.1205, 0.7815], ["O", 0.8906, 0.306, 0.7475], ["O", 0.4197, 0.5791, 0.7519], ["O", 0.4859, 0.7902, 0.6948], ["O", 0.1855, 0.8493, 0.6458], ["O", 0.6503, 0.8167, 0.6453], ["O", 0.4655, 0.4779, 0.6472], ["O", 0.6714, 0.3362, 0.963], ["Al", 0.2853, 0.7702, 0.8823], ["O", 0.6432, 0.4839, 0.9087], ["O", 0.0421, 0.8591, 0.6968], ["O", 0.3279, 0.1613, 0.6461], ["O", 0.6692, 0.3167, 0.6469], ["O", 0.9925, 0.4083, 0.694], ["O", 0.7241, 0.9627, 0.7477], ["Al", 0.4921, 0.2194, 0.7642], ["O", 0.4814, 0.2207, 0.8043], ["O", 0.105, 0.17, 0.882], ["O", 0.3182, 0.1594, 0.9165], ["O", 0.6839, 0.2282, 0.6959], ["Al", 0.3057, 0.2913, 0.9425], ["O", 0.1637, 0.6945, 0.8532], ["Al", 0.8302, 0.3794, 0.6728], ["O", 0.5607, 0.6086, 0.8545], ["Al", 0.9253, 0.0829, 0.6699], ["O", 0.0229, 0.0153, 0.6472], ["O", 0.2853, 0.0505, 0.8569], ["O", 0.985, 0.0045, 0.9645], ["Al", 0.7441, 0.0451, 0.8248], ["O", 0.221, 0.684, 0.6941], ["Al", 0.8277, 0.9812, 0.9475], ["Al", 0.3307, 0.3334, 0.6707], ["O", 0.8504, 0.1638, 0.6474], ["O", 0.3353, 0.6492, 0.8107], ["Al", 0.9166, 0.3169, 0.7871], ["O", 0.1943, 0.8482, 0.9643], ["O", 0.4053, 0.3437, 0.8637], ["O", 0.6884, 0.1593, 0.843], ["O", 0.8491, 0.6877, 0.6467], ["Al", 0.5902, 0.7797, 0.8715], ["Al", 0.5917, 0.4678, 0.8727], ["Al", 0.6686, 0.1775, 0.9468], ["O", 0.2202, 0.464, 0.8563], ["Al", 0.1874, 0.6949, 0.9419], ["O", 0.8327, 0.9861, 0.9104], ["Al", 0.9102, 0.0579, 0.8777], ["Al", 0.3151, 0.013, 0.9404], ["O", 0.8146, 0.5165, 0.6944], ["Ti", 0.7904, 0.2936, 0.8779], ["O", 0.2004, 0.1444, 0.6941], ["O", 0.3221, 0.1545, 0.9669], ["O", 0.3312, 0.6648, 0.9611], ["O", 0.9738, 0.1681, 0.7059]]}, "definitions": "The barrier for holes is the channel's valence edge less the insulator's, and that for electrons is the insulator's conduction edge less the channel's. By our own rule, the glass's valence edge passes over one filled level for every 20 anions, which in oxides usually puts it 0.2 to 0.7 eV under the highest, and with nitrogen can put it further. Its conduction edge passes over up to as many empty levels that are spread over fewer than ten atoms.", "run_times": ["r²SCAN and HSE06 on the channel's crystal (8 atoms): 8 s on 16 vCPUs (Intel Xeon).", "melt, quench and vibrations of the glass with PET-MAD, 6 runs (117 atoms): 1,139 to 1,204 s each on 4 vCPUs (Intel Xeon).", "r²SCAN relaxation of the glass in the DFT code, 6 runs (117 atoms): 172 to 680 s each on 16 vCPUs (AMD EPYC, Intel Xeon).", "levels of the glass in the DFT code, once with HSE06 and twice with dielectric-dependent PBE0, 6 runs (117 atoms): 210 to 465 s each on 16 vCPUs (AMD EPYC).", "melt and quench of the insulator on the channel with PET-MAD, 10 runs (284 atoms): 703 to 1,539 s each on 16 vCPUs (AMD EPYC, Intel Xeon).", "r²SCAN relaxation of the stack in the DFT code, 10 runs (380 atoms): 174 to 293 s each on 16 vCPUs (AMD EPYC, Intel Xeon)."]}